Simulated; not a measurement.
{"formula": "Ba3Sr3Zn2In", "space_group": "P-62m", "property": "magnetic moments under pressure", "method": {"name": "r²SCAN, from cells of slightly less and more volume with the shape and atoms relaxed, at 0 K", "program": "dft", "known_error": "In our tests of r²SCAN on three strongly magnetic metals, the net moment's fall with pressure was within 12% of the measured one in two of them, but three times too small in YFe₂, and in 29 crystals whose d ln m/d ln V was 1 or more, another meta-GGA found no magnetic order in half, and typically differed by a factor of two in the rest."}, "caution": "The crystal's structure or ground state is in some doubt; see the notes after the results.", "structure": {"cell": {"a": 8.677, "c": 5.669}, "sites": [["Ba", "3f", 0.4132, 0, 0], ["Sr", "3g", 0.738, 0, 0.5], ["Zn", "2d", "1/3", "2/3", 0.5], ["In", "1a", 0, 0, 0]], "relaxed_in": "r²SCAN", "starting_structure": "a calculated one from the Alexandria database"}, "values": {"log_moment_slope_with_log_volume": 0.19, "hydrostatic_bulk_modulus_GPa": 18.2}, "ground_state": {"method": "r²SCAN", "program": "dft", "energy_above_hull_meV_per_atom": 41, "magnetic_order": "ferrimagnetic"}, "notes_on_the_results": {"notes": ["With 2% less and more volume (steps of 0.02 in ln V), and the shape and atoms relaxed, in the same magnetic order, the pressure changes by +0.38 and −0.35 GPa, which is a bulk modulus of 18.2 GPa. Each 1% of volume changes a by 0.35% and c by 0.30%.", "The integral of the spin density's size, which is 0.32 μB per atom, changes by −0.53% when squeezed and by +0.25% when stretched, so d ln m/d ln V is 0.19. The net moment changes by +0.015 and −0.022 μB per formula unit.", "The remaining notes are on the crystal's structure and ground state.", "Only some starts reach its moments, and DFT often gives such a metal moments that the real one lacks, so this one's may not be real.", "In its magnetic order, a distortion shifts atoms by up to 0.04 Å, which is averaged out in the structure that is given."]}, "run_times": {"this_property": ["r²SCAN relaxation in a fixed cell, 5 runs (9 atoms, 324 k-points, spin-polarised): from 48 s (1 step) to 85 s (3 steps) on 16 vCPUs (AMD EPYC), summing to 5.5 min."]}}